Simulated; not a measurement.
{"title": "Solution and diffusion of B in amorphous Ti₃₇Al₂₇C₃₆", "host": "amorphous Ti₃₇Al₂₇C₃₆", "guest": "B", "method": "Plane-wave PAW DFT in VASP 6.6.1, as means over periodic cells of 100 to 120 atoms that learned potentials quenched. The learned potential PET-MAD-S 1.6 mapped the guest's sites and hops. r²SCAN chose among them, and relaxed the lowest site and the highest saddle. PBEsol and RPBE are single points on those structures, scaled to their own volumes of the host, and may themselves prefer others. The searches, relaxations and vibrations used 400 eV, the k-point (¼, ¼, ¼), Gaussian smearing of 0.15 eV and, for most elements, cheaper PAW files. The final single points used 500 eV, a shifted 2×2×2 mesh and smearing of 0.1 eV, extrapolated to none, with the files B_GW, C_GW_new, Al, Ti_sv. Atoms were moved without spin. r²SCAN's final run was repeated from starting moments for the glass alone, and for another structure if that or a rough test of its own gained over 0.01 eV. The lower counts, and the other methods have no spin. r²SCAN favours moments, so a few μB in a cell needn't mean that the real glass is magnetic. The potential's own forces on the glass alone were subtracted from it, and we added weak springs against the glass's rearrangements, which it puts too low. Sites and tops were ranked by DFT's single points, less the potential's estimate of their further relaxation, and it also chose the steps of DFT's relaxations. The highest saddle was converged on DFT's forces, has a negative curvature along its mode, and was relaxed to both sides. The energies of the other sites and tops are r²SCAN's single points at structures that the potential relaxed, and so are too high, and can lie over the converged saddle. The chain's neighbours and jumps are all the potential's, and its sample of places is spread evenly over the potential's ranking.", "lab_check": "This sort of case hasn't been checked against measurements. For H in metallic glasses, the same calculation mostly gave barriers that were too high, by 30 to 80%, and too low a D.", "known_errors": "Six cells with H, O or F were repeated in r²SCAN in four ways: on a 3×3×3 mesh, at 600 eV with more exact PAW files, relaxed on the final settings, and in a second program (our DFT code). The activation energy of diffusion moved by at most 0.08 eV or 6%, and the solution energy by at most 0.03 eV or 14% for H, and 0.11 eV or 3% for O and F. The search can err by more. A harder map, from another seed, changed neither energy in three cells with H. In six with O or F it left the solution energy alone, and changed the activation energy by −7 to +3%, or once by −13% through a fall of the glass's own. In three with Cl it moved the solution energy by −0.9 to +0.2 eV (up to 70%), and the activation energy by −8 to +39%. Relaxing four more sites in DFT gave a lower total energy in 2 of 12 cells with O or F, by 8 and 24% of the activation energy, perhaps through falls of the glass's own. No other guest had these tests. They came before a further search, with the guest in each host atom's place, which a cell names if it had it. Between the cells of one glass, the activation energy of diffusion has a standard deviation of about 15%. The solution energy's is 0.06 eV for H in alloys and 0.2 eV in nitrides and carbides (of a typical 0.4 eV), 0.2 to 0.3 eV for N, O and F (about 10%), 0.3 to 0.4 eV for B, C and Cl (35 to 50%), and 0.2, 0.45 and 0.7 eV for He, S and Ar (about 20%). Br's is 0.7 eV, as large as its typical value. A smaller difference between two hosts may be chance.", "the_host": {"cells": "3 periodic cells with no surface, chosen from four or five for a low energy and no strong Bragg peak, though so small a cell can be partly ordered or demixed. Learned potentials quenched them from the melt (NEP89, under 1 GPa, at about 8 and 10 K/ps; PET-MAD-S 1.6 at about 200 K/ps). The learned PET-MAD-S 1.6 annealed each briefly and kept whichever of 550 or more local disturbances, swaps of unlike atoms among them, lowered it, and r²SCAN relaxed it to about zero stress, in our DFT code, which also gave its density and modulus. Such a glass can still settle further, and a deposited film can be more porous, less pure or crystalline.", "atoms_in_a_cell": {"Al": 30, "C": 40, "Ti": 40}, "density_g_cm3": 3.9, "rough_bulk_modulus_GPa": 140}, "definitions": "The guest is one added, neutral atom in a cell of fixed size. No atom is taken out, so a slow reaction with the film could end lower. Its solution energy is that of the lowest site found, over the glass and one atom's share of α-rhombohedral B, in the same method. The activation energy of permeation is that of the highest saddle on the lowest chain of hops found that repeats without end, in whichever direction is easiest, from the same zero, and can be negative. That of diffusion is the difference of the two. Both are for a dilute guest that has found the lowest site, with no pores, surfaces or other guests, and none of the three includes vibrations. A chain restores the glass once in each period, so any easier way that leaves it changed, as by trading places with its atoms, is missed. Sites at which the potential shows that the glass has had a fall of its own aren't used. Where DFT still finds that the glass's moves at the site or the saddle lower it without the guest, that energy counts from the lower glass. The guest's own damage can hide such a fall, and none is taken out of the total energies of the chain and the other places. Vibrations are the guest's own, harmonic, with the host held, and at the saddle the two highest count. All three can be real there, since the unstable mode also moves the host. A zero-point term is to be added to its energy. D can be off by several orders of magnitude, and by most when cold. It's the chain's mean squared jump times the quantum harmonic rate from the lowest site over the highest saddle, with no tunnelling, no other sites filled and no other saddles. Its mean over the cells is geometric. A partial volume comes from the rise in pressure and the host's rough bulk modulus, and so does the estimated change at a relaxed volume, which isn't included in any value. Neighbours are at most 15% farther than the nearest atom, or 28% once each distance is divided by the sum of the two covalent radii. atoms_near gives the x, y and z from the guest, in Å, of the atoms within 3.4 Å. Charges are Bader's.", "means_over_the_cells": {"solution_energy_eV": {"r²SCAN": -0.97, "PBEsol": -0.95, "RPBE": -0.82}, "activation_energy_of_permeation_eV": {"r²SCAN": 1.47, "PBEsol": 1.5, "RPBE": 1.43}, "activation_energy_of_diffusion_eV": {"r²SCAN": 2.44, "PBEsol": 2.44, "RPBE": 2.26}, "zero-point_terms_eV": {"r²SCAN": {"activation_energy_of_diffusion": -0.04}}, "log10_of_D_in_m²_per_s": {"25 °C": {"r²SCAN": -47.5, "PBEsol": -47.5, "RPBE": -44.3, "spread": 3.2}, "100 °C": {"r²SCAN": -39.3, "PBEsol": -39.3, "RPBE": -36.7, "spread": 2.5}, "400 °C": {"r²SCAN": -24.6, "PBEsol": -24.6, "RPBE": -23.2, "spread": 1.4}}}, "methods_agree_on_the_sign_of": {"solution_energy": true, "activation_energy_of_permeation": true}, "methods'_spread_as_a_%_of_the_activation_energy_of_diffusion": 8, "by_cell": {"cell 1": {"search": "On the potential, 220 starts, 100 shakes of the lower sites and 510 rough paths gave sites at 130 places over 1 Å apart, and 79 saddles. No saddles were found to join 23 of the paths that were refined, which count by their highest points. Of its 224 minima, 7 weren't used, as the glass there had made a move that, on the potential, also lowers it without the guest. In its further search for the lowest site, 1166 starts had the guest in a host atom's place, and that atom in a hole beside it.", "solution_energy_eV": {"r²SCAN": -1.02, "PBEsol": -1.01, "RPBE": -0.86}, "activation_energy_of_permeation_eV": {"r²SCAN": 1.16, "PBEsol": 1.28, "RPBE": 1.19}, "activation_energy_of_diffusion_eV": {"r²SCAN": 2.18, "PBEsol": 2.29, "RPBE": 2.06}, "r²SCAN": {"lowest_site": {"neighbours_Å": "C 1.55, C 1.63, Ti 2.19, Al 2.32, Al 2.33, Ti 2.33, Ti 2.48", "charge_e": 0.22, "cell's_moment_μB": {"with_the_guest": 0.0, "glass_alone": 0.0}, "wavenumbers_per_cm": "374, 581, 851", "partial_volume_Å³": -0.8, "estimated_change_at_a_relaxed_volume_eV": 0.0, "host's_largest_move_Å": "Ti 1.06", "without_the_guest": "the glass relaxes to another state, at -0.02 eV on the searches' settings", "atoms_near": "C 0.10 0.44 -1.48; C -0.75 0.92 1.12; Ti 0.97 -0.79 1.80; Al -1.09 1.97 -0.56; Al -1.24 -1.83 0.73; Ti 2.22 0.20 -0.70; Ti 0.14 -1.99 -1.48; C -0.40 2.44 1.58; Ti -1.80 -0.05 -2.48; C 2.60 1.96 0.13; Ti -3.10 0.81 0.83"}, "highest_saddle": {"neighbours_Å": "Al 2.15, Ti 2.21, Al 2.28, Ti 2.29", "charge_e": -1.96, "cell's_moment_μB": {"with_the_guest": 0.0, "glass_alone": 0.0}, "wavenumbers_per_cm": "192i, 409, 595", "partial_volume_Å³": 5.1, "estimated_change_at_a_relaxed_volume_eV": -0.01, "host's_largest_move_Å": "Al 1.44", "without_the_guest": "the glass relaxes to another state, at +0.12 eV on the searches' settings", "atoms_near": "Al -0.49 -2.06 0.38; Ti -0.36 2.15 -0.38; Al -2.11 0.21 -0.83; Ti 1.80 -0.95 1.06; Al 2.47 0.86 -0.79; Al -2.29 0.72 1.61; C 2.61 -1.22 -0.87; Ti 0.99 -1.93 -2.27; Al -0.26 1.68 2.84; Ti -0.72 -1.05 3.07; Ti -0.86 0.42 -3.21"}, "total_energies_over_the_lowest_site's_on_the_searches'_settings_eV": {"an_even_sample_of_the_places": [["2 Al, 1 C, 4 Ti", 1.07], ["5 Al, 3 Ti", 0.99], ["2 Al, 1 C, 4 Ti", 1.79], ["1 Al, 1 C, 3 Ti", 1.63], ["4 Al, 2 Ti", 1.74], ["2 Al, 2 C, 3 Ti", 2.28], ["3 Al, 2 C, 2 Ti", 2.68], ["1 Al, 3 C, 3 Ti", 2.63], ["2 C, 4 Ti", 3.08], ["1 Al, 3 C, 3 Ti", 3.37]], "one_period_of_the_chain": [{"from": "2 Al, 4 Ti", "site_eV": 1.22, "jump_Å": 2.5, "through": "2 Al, 2 Ti", "converged_saddle_eV": 2.21}, {"from": "4 Al, 3 Ti", "site_eV": 1.82, "jump_Å": 1.0, "through": "3 Al, 3 Ti", "top_eV": 1.97}, {"from": "3 Al, 3 Ti", "site_eV": 2.0, "jump_Å": 1.1, "through": "3 Al, 1 C, 4 Ti", "top_eV": 1.9}, {"from": "2 Al, 1 C, 3 Ti", "site_eV": 1.56, "jump_Å": 0.1, "saddle": "none on the potential"}, {"from": "3 Al, 1 C, 3 Ti", "site_eV": 1.53, "jump_Å": 0.3, "through": "2 Al, 1 C, 3 Ti", "top_eV": 1.56}, {"from": "2 Al, 1 C, 3 Ti", "site_eV": 1.75, "jump_Å": 1.2, "through": "1 C, 3 Ti", "top_eV": 1.67}, {"from": "1 Al, 1 C, 4 Ti", "site_eV": 1.41, "jump_Å": 0.8, "through": "1 Al, 1 C, 4 Ti", "rough_path's_top_eV": 1.7}, {"from": "2 Al, 1 C, 5 Ti", "site_eV": 1.13, "jump_Å": 0.4, "through": "1 Al, 1 C, 4 Ti", "top_eV": 2.17}, {"from": "1 Al, 2 C, 4 Ti", "site_eV": 1.95, "jump_Å": 1.9, "through": "2 Al, 1 C, 4 Ti", "rough_path's_top_eV": 2.04}, {"from": "2 Al, 1 C, 4 Ti", "site_eV": 1.49, "jump_Å": 1.5, "through": "1 Al, 1 C, 4 Ti", "top_eV": 2.14}, {"from": "2 Al, 1 C, 4 Ti", "site_eV": 1.62, "jump_Å": 0.7, "through": "1 Al, 1 C, 3 Ti", "rough_path's_top_eV": 1.9}, {"from": "1 Al, 1 C, 3 Ti", "site_eV": 1.75, "jump_Å": 1.4, "through": "1 Al, 1 C, 4 Ti", "converged_saddle_eV": 1.48}, {"from": "1 Al, 2 C, 4 Ti", "site_eV": 1.68, "jump_Å": 1.2, "through": "2 Al, 1 C, 3 Ti", "top_eV": 2.25}, {"from": "2 Al, 1 C, 3 Ti", "site_eV": 2.03, "jump_Å": 0.1, "through": "2 Al, 1 C, 3 Ti", "top_eV": 1.87}, {"from": "2 Al, 1 C, 3 Ti", "site_eV": 1.8, "jump_Å": 1.7, "through": "1 Al, 1 C, 4 Ti", "rough_path's_top_eV": 2.11}, {"from": "2 Al, 2 C, 5 Ti", "site_eV": 1.45, "jump_Å": 0.4, "through": "2 Al, 2 C, 4 Ti", "top_eV": 1.6}, {"from": "2 Al, 2 C, 4 Ti", "site_eV": 1.19, "jump_Å": 1.7, "through": "2 Al, 1 C, 4 Ti", "top_eV": 1.79}, {"from": "2 Al, 2 C, 3 Ti", "site_eV": 0.23, "jump_Å": 1.4, "through": "1 Al, 2 C, 3 Ti", "top_eV": 1.17}, {"from": "1 Al, 3 C, 4 Ti", "site_eV": 1.05, "jump_Å": 0.0, "through": "1 Al, 3 C, 4 Ti", "top_eV": 1.15}, {"from": "1 Al, 3 C, 4 Ti", "site_eV": 0.97, "jump_Å": 2.2, "through": "1 C, 3 Ti", "converged_saddle_eV": 1.85}, {"from": "2 Al, 1 C, 4 Ti", "site_eV": 1.65, "jump_Å": 0.1, "through": "2 Al, 1 C, 4 Ti", "top_eV": 1.97}, {"from": "2 Al, 1 C, 4 Ti", "site_eV": 1.84, "jump_Å": 0.0, "saddle": "none on the potential"}, {"from": "2 Al, 1 C, 4 Ti", "site_eV": 2.01, "jump_Å": 0.8, "through": "2 Al, 1 C, 4 Ti", "rough_path's_top_eV": 2.29}, {"from": "2 Al, 2 C, 5 Ti", "site_eV": 1.9, "jump_Å": 0.0, "through": "2 Al, 2 C, 5 Ti", "top_eV": 1.78}, {"from": "2 Al, 2 C, 5 Ti", "site_eV": 1.66, "jump_Å": 0.1, "through": "2 Al, 2 C, 5 Ti", "top_eV": 1.82}, {"from": "2 Al, 2 C, 5 Ti", "site_eV": 1.79, "jump_Å": 1.5, "through": "1 Al, 2 C, 2 Ti", "rough_path's_top_eV": 2.33}, {"from": "1 Al, 2 C, 3 Ti", "site_eV": 1.87, "jump_Å": 1.4, "through": "2 Al, 1 C, 3 Ti", "rough_path's_top_eV": 2.08}, {"from": "3 Al, 1 C, 3 Ti", "site_eV": 1.67, "jump_Å": 0.0, "through": "3 Al, 1 C, 3 Ti", "top_eV": 1.81}, {"from": "3 Al, 1 C, 3 Ti", "site_eV": 1.67, "jump_Å": 0.1, "saddle": "none on the potential"}, {"from": "3 Al, 1 C, 3 Ti", "site_eV": 1.7, "jump_Å": 2.3, "through": "1 Al, 3 Ti", "top_eV": 2.18}, {"from": "2 Al, 1 C, 4 Ti", "site_eV": 1.47, "jump_Å": 0.0, "through": "2 Al, 1 C, 4 Ti", "top_eV": 1.71}, {"from": "2 Al, 1 C, 4 Ti", "site_eV": 1.63, "jump_Å": 2.2, "through": "1 Al, 1 C, 4 Ti", "rough_path's_top_eV": 2.07}, {"from": "2 Al, 1 C, 3 Ti", "site_eV": 1.84, "jump_Å": 0.0, "through": "2 Al, 1 C, 4 Ti", "top_eV": 1.83}, {"from": "2 Al, 1 C, 4 Ti", "site_eV": 1.79, "jump_Å": 1.3, "through": "2 Al, 1 C, 4 Ti", "top_eV": 2.24}, {"from": "1 Al, 2 C, 3 Ti", "site_eV": 1.53, "jump_Å": 1.0, "through": "1 Al, 2 C, 4 Ti", "top_eV": 1.94}, {"from": "2 Al, 2 C, 4 Ti", "site_eV": 1.87, "jump_Å": 0.7, "through": "2 Al, 1 C, 3 Ti", "top_eV": 2.18}, {"from": "2 Al, 1 C, 3 Ti", "site_eV": 1.13, "jump_Å": 2.8, "through": "1 Al, 1 C, 2 Ti", "rough_path's_top_eV": 2.13}]}}}, "cell 2": {"search": "On the potential, 220 starts, 100 shakes of the lower sites and 455 rough paths gave sites at 130 places over 1 Å apart, and 37 saddles. No saddles were found to join 1 of the paths that were refined, which count by their highest points. In its further search for the lowest site, 1148 starts had the guest in a host atom's place, and that atom in a hole beside it.", "solution_energy_eV": {"r²SCAN": -0.86, "PBEsol": -1.05, "RPBE": -0.8}, "activation_energy_of_permeation_eV": {"r²SCAN": 1.56, "PBEsol": 1.48, "RPBE": 1.52}, "activation_energy_of_diffusion_eV": {"r²SCAN": 2.42, "PBEsol": 2.53, "RPBE": 2.32}, "r²SCAN": {"lowest_site": {"neighbours_Å": "C 1.53, C 1.68, Ti 2.23, Ti 2.32, Ti 2.38, Ti 2.40, Ti 2.41, Ti 2.54, Ti 2.66", "charge_e": 0.15, "cell's_moment_μB": {"with_the_guest": 0.0, "glass_alone": 0.0}, "wavenumbers_per_cm": "486, 601, 848", "partial_volume_Å³": 4.0, "estimated_change_at_a_relaxed_volume_eV": -0.01, "host's_largest_move_Å": "C 2.07", "without_the_guest": "the glass relaxes to another state, at +0.95 eV on the searches' settings", "atoms_near": "C 1.04 0.32 -1.07; C 0.75 -0.59 1.38; Ti -0.63 1.24 1.75; Ti -2.31 -0.04 -0.22; Ti -0.40 -0.95 -2.14; Ti -0.52 -2.19 0.83; Ti 1.94 1.30 0.62; Ti -0.23 2.20 -1.25; Ti 2.06 -1.64 -0.42; C 2.18 -0.60 1.56; C 0.01 -2.77 -1.15; C -2.71 -1.93 0.47; Al -0.29 -0.95 3.21; C -2.66 1.12 1.75"}, "highest_saddle": {"neighbours_Å": "Al 2.06, Al 2.10, Ti 2.20, Al 2.31", "charge_e": -2.95, "cell's_moment_μB": {"with_the_guest": 0.0, "glass_alone": 0.0}, "wavenumbers_per_cm": "33i, 486, 654", "partial_volume_Å³": 5.1, "estimated_change_at_a_relaxed_volume_eV": -0.01, "host's_largest_move_Å": "Al 0.42", "without_the_guest": "the glass relaxes back", "atoms_near": "Al 1.92 0.60 0.44; Al 0.48 -1.66 1.20; Ti -1.95 -0.01 -1.01; Al 0.62 0.93 -2.01; Al 0.06 2.47 0.29; Al 0.35 -1.76 -1.83; Al -1.62 -0.18 2.01; C -0.96 2.08 -1.48; C -2.92 1.07 0.97; Al -1.36 -3.02 -0.25; Al 2.78 -1.82 -0.36; Al 0.47 1.63 2.94"}, "total_energies_over_the_lowest_site's_on_the_searches'_settings_eV": {"an_even_sample_of_the_places": [["3 C, 6 Ti", 1.19], ["2 C, 5 Ti", 1.35], ["2 Al, 1 C, 5 Ti", 1.99], ["3 Al, 3 Ti", 1.97], ["5 Al, 2 Ti", 1.82], ["3 Al, 1 C, 2 Ti", 2.28], ["2 Al, 1 C, 3 Ti", 2.2], ["3 C, 4 Ti", 2.68], ["1 Al, 2 C, 3 Ti", 3.04], ["3 C, 5 Ti", 3.27]], "one_period_of_the_chain": [{"from": "5 Al, 2 Ti", "site_eV": 1.82, "jump_Å": 2.2, "through": "4 Al, 1 Ti", "converged_saddle_eV": 2.43}, {"from": "6 Al, 1 Ti", "site_eV": 1.94, "jump_Å": 2.5, "through": "5 Al", "top_eV": 2.08}, {"from": "5 Al, 3 Ti", "site_eV": 0.99, "jump_Å": 3.3, "through": "2 Al, 1 Ti", "top_eV": 2.03}, {"from": "4 Al, 2 Ti", "site_eV": 1.24, "jump_Å": 2.3, "through": "2 Al, 2 Ti", "top_eV": 2.26}, {"from": "3 Al, 2 Ti", "site_eV": 1.34, "jump_Å": 0.9, "through": "4 Al, 2 Ti", "top_eV": 1.35}, {"from": "6 Al, 2 Ti", "site_eV": 1.36, "jump_Å": 2.4, "through": "5 Al, 1 Ti", "top_eV": 2.46}, {"from": "5 Al, 2 Ti", "site_eV": 2.03, "jump_Å": 0.2, "through": "5 Al, 1 Ti", "top_eV": 1.97}]}}}, "cell 3": {"search": "On the potential, 220 starts, 100 shakes of the lower sites and 683 rough paths gave sites at 141 places over 1 Å apart, and 95 saddles. No saddles were found to join 15 of the paths that were refined, which count by their highest points. Of its 231 minima, 4 weren't used, as the glass there had made a move that, on the potential, also lowers it without the guest. In its further search for the lowest site, 1138 starts had the guest in a host atom's place, and that atom in a hole beside it.", "solution_energy_eV": {"r²SCAN": -1.03, "PBEsol": -0.78, "RPBE": -0.8}, "activation_energy_of_permeation_eV": {"r²SCAN": 1.7, "PBEsol": 1.73, "RPBE": 1.59}, "activation_energy_of_diffusion_eV": {"r²SCAN": 2.73, "PBEsol": 2.51, "RPBE": 2.39}, "r²SCAN": {"lowest_site": {"neighbours_Å": "C 1.63, Ti 2.32, Ti 2.35, Ti 2.36, Ti 2.38, Ti 2.43, Ti 2.48", "charge_e": -0.89, "cell's_moment_μB": {"with_the_guest": 0.0, "glass_alone": 0.0}, "wavenumbers_per_cm": "409, 522, 665", "partial_volume_Å³": 5.4, "estimated_change_at_a_relaxed_volume_eV": -0.01, "host's_largest_move_Å": "C 3.28", "without_the_guest": "the glass relaxes to another state, at +0.70 eV on the searches' settings", "atoms_near": "C 0.53 -0.68 1.38; Ti -0.85 -2.16 0.13; Ti 2.21 0.52 0.60; Ti 0.08 1.52 1.81; Ti -1.31 -0.51 -1.91; Ti -2.25 0.33 0.85; Ti -0.49 2.21 -1.01; Al 1.38 0.40 -2.08; C -2.73 0.90 -1.14; Ti 1.85 -2.37 0.99; C -2.48 2.12 -0.35; Al 1.14 -2.21 -2.20; C -2.37 -1.91 1.42; C 3.14 -1.19 -0.19; C 2.70 1.71 -1.10"}, "highest_saddle": {"neighbours_Å": "Al 2.01, Al 2.03, Al 2.20, Al 2.29, Ti 2.29", "cell's_moment_μB": {"with_the_guest": 0.0, "glass_alone": 0.0}, "wavenumbers_per_cm": "183, 475, 777", "partial_volume_Å³": 10.4, "estimated_change_at_a_relaxed_volume_eV": -0.04, "host's_largest_move_Å": "Al 0.87", "without_the_guest": "the glass relaxes back", "atoms_near": "Al -0.25 0.60 -1.90; Al -0.25 -1.12 1.67; Al -0.49 1.77 1.20; Al 2.29 -0.08 0.06; Ti 0.63 -2.02 -0.89; Al 1.62 2.37 -0.40; Ti -2.34 -1.97 -0.03; Al 1.84 0.47 2.56; Al -2.92 0.36 1.36; C 2.78 -1.35 -1.38"}, "total_energies_over_the_lowest_site's_on_the_searches'_settings_eV": {"an_even_sample_of_the_places": [["1 Al, 1 C, 5 Ti", 2.04], ["1 Al, 2 C, 4 Ti", 1.3], ["3 Al, 1 C, 2 Ti", 2.0], ["3 Al, 1 C, 3 Ti", 2.15], ["2 Al, 1 C, 3 Ti", 2.47], ["1 C, 5 Ti", 2.89], ["4 C, 4 Ti", 2.51], ["4 Al, 1 Ti", 2.42], ["1 Al, 2 C, 3 Ti", 3.02], ["2 Al, 1 C, 3 Ti", 3.61]], "one_period_of_the_chain": [{"from": "6 Al, 1 Ti", "site_eV": 2.42, "jump_Å": 2.5, "through": "4 Al, 1 Ti", "converged_saddle_eV": 2.8}, {"from": "4 Al, 2 Ti", "site_eV": 2.27, "jump_Å": 1.3, "through": "4 Al, 2 Ti", "top_eV": 2.33}, {"from": "4 Al, 2 Ti", "site_eV": 1.85, "jump_Å": 1.3, "saddle": "none on the potential"}, {"from": "6 Al, 1 Ti", "site_eV": 2.36, "jump_Å": 2.0, "through": "5 Al, 1 Ti", "top_eV": 2.67}, {"from": "5 Al, 1 Ti", "site_eV": 2.22, "jump_Å": 1.5, "through": "4 Al, 1 Ti", "top_eV": 2.64}, {"from": "4 Al, 1 C, 3 Ti", "site_eV": 1.42, "jump_Å": 1.7, "through": "2 Al, 1 C, 2 Ti", "top_eV": 2.1}, {"from": "3 Al, 1 C, 2 Ti", "site_eV": 2.0, "jump_Å": 0.2, "through": "2 Al, 1 C, 2 Ti", "top_eV": 2.06}, {"from": "2 Al, 1 C, 2 Ti", "site_eV": 2.08, "jump_Å": 0.7, "through": "4 Al, 1 C, 1 Ti", "top_eV": 2.72}, {"from": "4 Al, 1 C, 1 Ti", "site_eV": 2.6, "jump_Å": 1.3, "through": "5 Al, 1 C, 1 Ti", "top_eV": 2.8}, {"from": "6 Al, 1 C, 2 Ti", "site_eV": 2.65, "jump_Å": 2.2, "through": "6 Al, 1 C", "rough_path's_top_eV": 2.78}, {"from": "4 Al, 1 C, 1 Ti", "site_eV": 2.47, "jump_Å": 0.7, "through": "5 Al, 1 C, 1 Ti", "top_eV": 2.77}, {"from": "5 Al, 1 Ti", "site_eV": 2.04, "jump_Å": 0.1, "through": "5 Al, 1 Ti", "top_eV": 2.01}, {"from": "5 Al, 1 Ti", "site_eV": 2.07, "jump_Å": 0.4, "saddle": "none on the potential"}, {"from": "6 Al", "site_eV": 2.28, "jump_Å": 0.2, "through": "6 Al", "top_eV": 2.26}, {"from": "6 Al", "site_eV": 2.24, "jump_Å": 0.8, "through": "6 Al", "top_eV": 2.32}, {"from": "6 Al", "site_eV": 2.33, "jump_Å": 0.7, "through": "5 Al, 1 Ti", "top_eV": 2.33}, {"from": "5 Al, 1 Ti", "site_eV": 2.33, "jump_Å": 0.7, "through": "4 Al, 1 Ti", "top_eV": 2.49}, {"from": "4 Al, 1 Ti", "site_eV": 2.42, "jump_Å": 1.4, "saddle": "none on the potential"}, {"from": "6 Al, 2 Ti", "site_eV": 1.62, "jump_Å": 1.2, "through": "4 Al, 2 Ti", "top_eV": 1.76}, {"from": "5 Al, 1 Ti", "site_eV": 1.69, "jump_Å": 1.5, "through": "4 Al, 1 Ti", "top_eV": 1.82}, {"from": "6 Al, 2 Ti", "site_eV": 1.58, "jump_Å": 1.3, "through": "6 Al, 1 Ti", "top_eV": 2.44}]}}}}, "doubts": ["Some of these results are doubtful; see the notes after them."], "notes_on_the_results": {"doubts": ["In cell 2, at the lowest site one of the host's C atoms has moved 2.1 Å, to another place. The search can miss lower sites of that sort, and the way to this one wasn't calculated.", "In cell 3, at the lowest site one of the host's C atoms has moved 3.3 Å, to another place. The search can miss lower sites of that sort, and the way to this one wasn't calculated."]}, "run_times": ["r²SCAN relaxation of the glass alone, in VASP, 3 runs (110 atoms): 512 to 672 s each on 16 vCPUs (AMD EPYC, Intel Xeon).", "a map of the guest's sites and hops on the learned potential PET-MAD-S 1.6, 3 runs (111 atoms): 3,283 to 7,006 s each on 32 vCPUs (Intel Xeon).", "r²SCAN single points, relaxations and vibrations at the guest's sites, in VASP, 5 runs (111 atoms): 1,242 to 3,045 s each on 32 vCPUs (AMD EPYC, Intel Xeon).", "final r²SCAN single point without spin, in VASP, 11 runs (110 to 111 atoms): 778 to 1,893 s each on 32 vCPUs (AMD EPYC, Intel Xeon).", "final r²SCAN single point with spin, in VASP, 3 runs (110 atoms): 1,358 to 2,277 s each on 32 vCPUs (AMD EPYC, Intel Xeon).", "r²SCAN single points with and without spin, in VASP, 8 runs (111 atoms): 494 to 1,508 s each on 16 vCPUs (AMD EPYC, Intel Xeon).", "final PBEsol single point without spin, in VASP, 11 runs (110 to 111 atoms): 258 to 577 s each on 32 vCPUs (AMD EPYC, Intel Xeon).", "final RPBE single point without spin, in VASP, 11 runs (110 to 111 atoms): 267 to 488 s each on 32 vCPUs (AMD EPYC, Intel Xeon).", "r²SCAN relaxation of the glass with its guest taken out, in VASP, 9 runs (110 atoms): 610 to 2,089 s each on 16 vCPUs (AMD EPYC, Intel Xeon).", "r²SCAN single points, saddles and vibrations along the guest's chains of hops, in VASP, 3 runs (111 atoms): 3,815 to 21,386 s each on 32 vCPUs (AMD EPYC).", "the guest in the host's atoms' places, on the learned potential PET-MAD-S 1.6, 3 runs (111 atoms): 1,314 to 1,544 s each on 32 vCPUs (AMD EPYC, Intel Xeon).", "r²SCAN single points of the guest's gas or crystal, in VASP (12 atoms): 258 s on 16 vCPUs (AMD EPYC).", "PBEsol single points of the guest's gas or crystal, in VASP (12 atoms): 180 s on 16 vCPUs (AMD EPYC).", "RPBE single points of the guest's gas or crystal, in VASP (12 atoms): 163 s on 16 vCPUs (AMD EPYC)."]}